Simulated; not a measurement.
{"formula": "YCmO4", "space_group": "R-3m", "property": "magnetic ground state among collinear orders", "method": {"name": "r²SCAN", "program": "dft", "known_error": "On compounds of Ce, Yb and the actinides in our tests, it told rightly whether a magnet has a net moment or is an antiferromagnet in 29 of 41, and gave moments to 30 of 43 that have no magnetic order."}, "notes": ["The moments are spins alone, and a site's is that within a sphere whose radius is about 0.4 of its atom's shortest bond.", "A label such as O1 counts that element's sites, in the structure's order.", "The values with spin–orbit coupling rest on a further run, with no atom moved and the spins started along c. All the others leave it out.", "The polarisation is averaged over about 0.1 eV.", "Nearly all the compounds of Cm from which the hull is built are copies of like elements' compounds, so a missing competing phase is likelier than usual.", "A partly filled 5f shell has several states in r²SCAN, and a calculation can end in one that is up to 0.1 eV per atom above the lowest, with another gap and another ranking of the magnetic orders.", "The moments on curium are the spins alone, without the orbital moment, which opposes the spin and is usually as large or larger. The real moments on curium, and their order, may be quite different, or they may vanish.", "The fillings of the 5f orbitals in these states weren't compared, so some of the difference between them may not be a coupling of the spins.", "r²SCAN can choose the wrong magnetic order in a metal."], "caution": "Some of these results are doubtful; see the notes after them.", "values": {"magnetic_order": "ferromagnetic", "kind_of_order_is_decided_in_this_method": true, "net_moment_μB_per_formula_unit": 5.0, "magnetisation_T": 0.75, "site_moments_μB": {"Cm": 5.43, "O1": -0.27, "O2": -0.22}, "spin_polarisation_at_fermi_level_percent": 100, "whole_band_gap_of_the_insulating_spin_eV": 3.63, "with_spin_orbit": {"sizes_of_spin_moments_μB": {"Cm": 5.15, "O": 0.21}, "net_spin_moment_μB_per_formula_unit": 4.85}, "without_it_on_the_same_k_points": {"sizes_of_spin_moments_μB": {"Cm": 5.43, "O": 0.24}, "net_spin_moment_μB_per_formula_unit": 5.0}, "list_of_orders": [{"order": "parallel spins", "energy_meV_per_magnetic_atom": 0}, {"order": "spins opposed in none of the Cm–Cm pairs at 3.84 Å, half at 6.44 Å and none at 6.65 Å", "energy_meV_per_magnetic_atom": 14.9}, {"order": "spins opposed in none of the Cm–Cm pairs at 3.84 Å, all at 6.44 Å and none at 6.65 Å", "energy_meV_per_magnetic_atom": 33}, {"order": "spins opposed in 2/3 of the Cm–Cm pairs at 3.84 Å, 1/3 at 6.44 Å and 2/3 at 6.65 Å", "energy_meV_per_magnetic_atom": 104}]}, "structure": {"cell": {"a": 3.839, "c": 18.15}, "sites": [["Y", "3a", 0, 0, 0], ["Cm", "3b", 0, 0, 0.5], ["O", "6c", 0, 0, 0.1298], ["O", "6c", 0, 0, 0.3795]], "relaxed_in": "r²SCAN", "starting_structure": "a guess, made by putting other elements into another crystal's structure, with its cell estimated from like compounds, by learned potentials and a fit to DFT's volumes"}, "ground_state": {"method": "r²SCAN", "program": "dft", "energy_above_hull_meV_per_atom": 67}, "notes_on_the_results": {"notes": ["By their coarse meshes of k-points, the list's energies can be several meV off.", "Another structure of this formula, one built by analogy with a form of SmYO₄, in space group Cm, lies 17 meV per atom below the crystal.", "This is the lowest state found from 11 collinear starts. The list's distances and energies, per Cm, are from rougher runs with fewer k-points, on the structure relaxed from parallel spins. With the two compared states relaxed and with the full k-points, the best other state of short period (spins opposed in none of the pairs at 3.84 Å, all at 6.44 Å and none at 6.65 Å) lies 34 meV per Cm higher. An order that turns over less often, as with two layers up and two down, or unevenly, as with one spin in four, lies closer to parallel spins, at +16.2 meV per Cm with the full k-points, but isn't counted as the best other state. The list leaves out further states, from +106 up.", "It is a half-metal, with its gap in the minority spin. r²SCAN puts the filled 5f levels of curium too high and the empty ones too low, which can close a gap, and then makes its magnetic order and spin polarisation unreliable. Such salts are usually insulators, so the real crystal may well have a gap."]}}